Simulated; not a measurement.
{"formula": "Cs4RbNaSb2", "space_group": "P-6m2", "property": "effective masses", "method": {"name": "r²SCAN+rVV10 without spin–orbit coupling or phonons, as the bare bands' conductivity masses, averaged over each edge's carriers at 300 K", "program": "The DFT code and BoltzTraP2 26.3.1", "known_error": "We have no test on bands as narrow as its holes', whose masses depend strongly on the functional, and whose real carriers often hop as small polarons, while in our tests the electrons' masses of 12 semiconductors were 8% off HSE06's."}, "notes": ["A carrier's mass is the harmonic mean over directions.", "The distance to the next band is the least at one k-point, among the states within 0.1 eV of the edge.", "Spin–orbit coupling on its heavy atoms can change the masses markedly."], "caution": "Some of these results are doubtful; see the notes after them.", "values": {"electron_mass_mₑ": 0.2, "electron_masses_by_direction_mₑ": {"in the ab plane": 0.19, "along c": 0.23}, "electron_density_of_states_mass_mₑ": 0.19, "effective_density_of_conduction_states_at_300_K_per_cm3": 2.1e+18, "conduction_bottom_at": "Γ", "distance_to_the_next_conduction_band_eV": 1.5, "hole_mass_mₑ": 3.3, "hole_masses_by_direction_mₑ": {"in the ab plane": 2.6, "along c": 8.1}, "hole_density_of_states_mass_mₑ": 5.5, "effective_density_of_valence_states_at_300_K_per_cm3": 3.3e+20, "valence_top_at": "M", "distance_to_the_next_valence_band_eV": 0.16}, "structure": {"cell": {"a": 6.107, "c": 11.932}, "sites": [["Cs", "2g", 0, 0, 0.3355], ["Cs", "2h", "1/3", "2/3", 0.1652], ["Rb", "1e", "2/3", "1/3", 0], ["Na", "1f", "2/3", "1/3", 0.5], ["Sb", "1a", 0, 0, 0], ["Sb", "1d", "1/3", "2/3", 0.5]], "relaxed_in": "r²SCAN+rVV10", "starting_structure": "a calculated one from the Open Quantum Materials Database"}, "ground_state": {"method": "r²SCAN+rVV10", "program": "dft", "energy_above_hull_meV_per_atom": 29, "magnetic_order": "none"}, "notes_on_the_results": {"notes": ["With spin–orbit coupling the valence top is at H, so the holes' masses may differ from these.", "The remaining notes are on the crystal's structure and ground state.", "In r²SCAN+rVV10, a gap as narrow as this crystal's is often half the real one, or less."]}, "run_times": {"this_property": ["r²SCAN+rVV10 single point with band energies, 3 runs (8 atoms, 75 k-points): from 12 s (bands at 13 k-points) to 17 s (bands at 23 k-points) on 4 vCPUs (Intel Xeon), summing to 43 s.", "r²SCAN+rVV10 single point with band energies, 3 runs (8 atoms, 75 k-points): from 12 s (bands at 109 k-points) to 21 s (bands at 320 k-points) on 16 vCPUs (Intel Xeon), summing to 52 s.", "BoltzTraP2, band interpolation and Boltzmann transport (8 atoms, 4 bands, 129 irreducible k-points): 8 s on 4 vCPUs (AMD EPYC).", "Together these used 17 vCPU-minutes."]}}